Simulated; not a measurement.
{"formula": "MoSe2", "space_group": "P6_3/mmc", "property": "doping limits", "method": {"name": "r²SCAN+rVV10 supercells of the charged native defects, at one k-point, corrected for their size, and set against HSE06's band edges", "program": "VASP 6.6.1, with our DFT code for the band edges and the permittivity, and pydefect 0.10.1 for the correction", "known_error": "Where two crystals' limits differed by 0.75 eV or more, the one with the lower value had reached the higher measured carrier density in 26 of 26 p-type pairs, mostly against three oxides, and 36 of 47 n-type ones, and in wide gaps the limits can be too hopeful by 0.7 eV or more."}, "notes": ["The limits are from vacancies of Mo and Se; interstitial Mo and Se; the antisites Se on Mo and Mo on Se. Net charges are in brackets, with any spin. With its electrons paired, each is taken at its usual charges, or, if it has none, at growing charges of both signs, up to one that is too great for it, and beyond 4 only as far as its ions' full charges lead. Unpaired electrons are tried where one of those states has a level for them. A listed state needn't be the defect's stable one anywhere in the gap, and at a high charge may include carriers that the host traps beside it. The supercell has 54 atoms, and its images lie 9.9 Å apart. There, at one mean-value k-point, away from Γ, VASP relaxed 56 defect structures with PBEsol, and then, with r²SCAN+rVV10, each defect's best at each charge that it held. A relaxation stops, often at its first step in the second functional, once it is predicted to gain under 4 meV more in the first or 8 meV in the second, and that gain is counted. One that runs out of steps may have up to 50 meV left. The size correction (after Kumagai and Oba) uses a static permittivity of 6.5 to 16.3 by axis.", "A limit is the Fermi level at which the first of these native defects costs nothing, and says nothing of whether a dopant dissolves or is shallow.", "The remaining notes are on the crystal's structure and ground state.", "A real form can lie above another if it is made at high pressure or temperature. DFT can also misrank two forms, as r²SCAN puts rutile above anatase, and hcp Co above bcc."], "caution": "Some of these results are doubtful; see the notes after them.", "structure": {"cell": {"a": 3.309, "c": 13.224}, "sites": [["Mo", "2b", 0, 0, 0.25], ["Se", "4f", "1/3", "2/3", 0.1248]], "relaxed_in": "r²SCAN+rVV10", "starting_structure": "a calculated one from the Materials Project"}, "values": {"host_band_gap_eV": 1.48, "p_type_limit_above_valence_band_eV": -1.14, "n_type_limit_below_conduction_band_eV": -0.93, "growth_for_these_limits": "the best for each doping", "are_only_lower_bounds": true}, "ground_state": {"method": "r²SCAN+rVV10", "program": "our DFT code", "energy_above_hull_meV_per_atom": 6, "magnetic_order": "none"}, "notes_on_the_results": {"notes": ["The perfect crystal gains by a distortion that a defect or a carrier set off in another calculation, so it is probably unstable at 0 K, and these numbers are for the undistorted form.", "Aligned by the mean electrostatic potential, HSE06's valence-band top lies 0.22 eV below r²SCAN+rVV10's, and its conduction-band bottom 0.20 eV above r²SCAN+rVV10's, whose gap is 1.05 eV with the supercell's settings. The chemical potentials are bounded by the crystal's competing phases, calculated in our DFT code with r²SCAN+rVV10 at 0 K. Any lower form of its own formula is ignored.", "p-type limit: −1.14 eV, counted from the valence-band top into the gap, and so inside the band. Only with the Fermi level there would interstitial Mo (3+, spin 1/2) cost nothing. This is in the growth that favours p-type doping most, with chemical potentials, counted from the elements at 0 K, of −2.24 eV for Mo and 0.00 eV for Se, in equilibrium with elemental Se.", "In that growth, with the Fermi level at the valence-band top, the formation energies, in the order in which the donors would pin it, are 3.41 eV for interstitial Mo (3+, spin 1/2), 3.31 eV for Se on Mo (2+), 3.53 eV for interstitial Mo (2+), 3.04 eV for Se on Mo (+, spin 3/2), 6.63 eV for Mo on Se (2+), 4.30 eV for interstitial Mo (+, spin 1/2) and 6.74 eV for Mo on Se (+, spin 1/2). Where a defect costs more at a greater charge, by these energies it never takes that charge with the Fermi level in the gap. Interstitial Mo (3+, spin 1/2) has 6 Se at 2.52 to 2.55 Å.", "n-type limit: −0.93 eV, counted from the conduction-band bottom into the gap, and so inside the band. Only with the Fermi level there would the Se vacancy (2−) and the Mo vacancy (4−, spin 1) cost nothing. This is in the growth that favours n-type doping most, with chemical potentials, counted from the elements at 0 K, of −0.63 eV for Mo and −0.81 eV for Se.", "In that growth, with the Fermi level at the conduction-band bottom, the formation energies, in the order in which the acceptors would pin it, are 1.87 eV for the Se vacancy (2−), 3.74 eV for the Mo vacancy (4−, spin 1), 3.52 eV for the Mo vacancy (3−, spin 3/2), 1.75 eV for the Se vacancy (−, spin 1/2), 3.78 eV for the Mo vacancy (2−, spin 1), 4.31 eV for interstitial Se (2−), 4.65 eV for Se on Mo (2−), 5.37 eV for Mo on Se (2−), 4.09 eV for Mo on Se (−, spin 3/2), 4.20 eV for the Mo vacancy (−, spin 3/2) and 4.88 eV for Se on Mo (−, spin 1/2). Where a defect costs more at a greater charge, by these energies it never takes that charge with the Fermi level in the gap. Around the Se vacancy (2−), its 3 nearest Mo (at first 2.53 Å away) move about 0.05 Å inwards.", "The Se vacancy (2+), the Se vacancy (+), interstitial Mo (4+), Se on Mo (4+), Se on Mo (3+), Mo on Se (4+) and Mo on Se (3+) are left out, since each doesn't hold that charge here, and takes electrons from the valence band or from distant atoms. The Mo vacancy (5−), interstitial Se (−), Se on Mo (4−), Se on Mo (3−), Mo on Se (4−) and Mo on Se (3−) are left out, since each doesn't hold that charge here, and gives electrons to the conduction band or to distant atoms. Whether a defect holds a charge was tested only in PBEsol or r²SCAN, so a state that is left out might be held with the Fermi level between r²SCAN's band edge and HSE06's. Both limits lie beyond r²SCAN's own band edges, so such a state could pin the Fermi level sooner. A hole or an electron in a wide orbital that is made of a band's own states is taken to move with that band's edge from r²SCAN to HSE06. The formation energies above include that change, which is 0.44 eV for Se on Mo (2+), 0.20 eV for the Mo vacancy (4−, spin 1) and 0.41 eV for Mo on Se (2−). Far inside a band, a charge state that wasn't calculated can form first. So may one that the defect doesn't hold at the band's edge. Such a limit can therefore be too hopeful, by up to about 1 eV.", "A separate study of interstitial Mo found a state at a charge of +4 that isn't counted here. In the same growth it would put the p-type limit at −0.89 eV, so the one that is given may be too hopeful.", "The remaining notes are on the crystal's structure and ground state.", "The crystal lies 6 meV per atom above another structure of this formula, one from the Materials Project in space group R3m.", "At its size, the gap in r²SCAN+rVV10 is typically 20 to 40% too narrow, by our tests, and can be under half the real one."]}, "run_times": {"this_property": ["Our DFT code, r²SCAN single point, 2 runs (6 atoms): 4 s (98 k-points) and 5 s (363 k-points) on 4 vCPUs (Intel Xeon).", "Our DFT code, r²SCAN single point with band energies, 4 runs (6 atoms): from 3 s (98 k-points, bands at 22 k-points) to 7 s (98 k-points, bands at 70 k-points) on 4 vCPUs, summing to 19 s.", "Our DFT code, HSE06 single point with band energies (6 atoms, 128 k-points, bands at 3 k-points): 32 s on 16 vCPUs (AMD EPYC).", "Our DFT code, r²SCAN DFPT Γ-point phonons, permittivity and Born charges with their ground state (6 atoms, 128 k-points, 128-point k-mesh for the density and further k-points of its own for the field's response): 53 s on 4 vCPUs (AMD EPYC).", "pydefect, finite-size charge corrections, 82 runs: 2 to 3 s each on 4 vCPUs, summing to 3.0 min.", "Its runs, timed or not, include those on the perfect crystal, and any on an element, but not those behind its hull of competing phases."]}}